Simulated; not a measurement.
{"material": "amorphous Hf₅₂Ti₄₈ oxide", "family": "amorphous high-κ oxides", "design": {"base": "Hf", "second": "Ti", "second_percent": 48, "third": null, "third_percent": 0, "fourth": null, "fourth_percent": 0, "nitrogen": 0}, "nominal_atomic_percent": {"Hf": 17.33, "O": 66.67, "Ti": 16.0}, "method": "One cell of this glass, which learned potentials quenched from the melt and DFT then relaxed. One cell's values scatter about the glass's. Springs kept the hot anions from pairing. So fast a quench leaves more disorder than a real glass has, and the composition may really crystallise or unmix. VASP then calculated the cells in r²SCAN+rVV10 at one k-point, without spin. A cell counts as relaxed if no force is over 0.15 eV/Å. A learned potential proposes how the ions follow a strain or a field, and directions in which it slides are pinned. That can leave one cell's modulus a fifth too high. The moduli are Voigt's averages, an upper bound. Neighbours are counted within 1.32 times the cation's usual distance to its three nearest anions, and their means are over the cations. The mean bond length averages each kind of bond's median. The formation energy is from the elements' crystals and molecules, whose runs had their own cutoff and k-meshes, with no correction. The electrons' responses are plain r²SCAN's. The spectrum is of independent electrons on a finer mesh, with the empty bands raised by HSE06's shift. Tauc's line is fitted where α is 30,000 to 200,000 per cm, and no gap is given where it ends well below the cells' lowest transitions. The index is at 633 nm, from ε∞ in a finite field, with that spectrum's dispersion.", "check_against_measurements": {"summary": "Against measurements on dense films and bulk glasses of oxides and oxynitrides, this method's mean error, and its root-mean-square error in a change, were: density 1% low and 5% (45 cases); Young's modulus 18% low and 21% (29 cases); index 1% high and 3% (34 cases); dielectric constant κ 3% low and 37% (76 cases); Tauc gap 13% low and 23% (31 cases, and 1 with no value). Over amorphous materials of all sorts, they were 1% high and 2% for 50 bond lengths, and 1% high and 13% for 53 coordination numbers. No formation energy or thermal conductivity was compared.", "properties": {"density": {"bar": "met", "least_change_taken_as_resolved": "12%"}, "Young's modulus": {"bar": "missed, with an error in a change of 21% (23% among films), against a bar of 11% and 64% for predicting no change", "least_change_taken_as_resolved": "26%"}, "refractive index": {"bar": "missed, with an error in a change of 4.1% among films, against a bar of 3.5% and 19% for predicting no change", "least_change_taken_as_resolved": "7%"}, "dielectric constant κ": {"bar": "missed, with an error in a change of 37% (45% among films), against a bar of 15% and 90% for predicting no change", "least_change_taken_as_resolved": "57%"}, "Tauc gap": {"bar": "missed, with an error in a change of 23%, against a bar of 9% and 39% for predicting no change", "least_change_taken_as_resolved": "26%"}, "mean bond length": {"bar": "missed, with an error in a change of 2.7% among films, against a bar of 2% and 22% for predicting no change", "least_change_taken_as_resolved": "4%"}, "mean coordination number": {"bar": "missed, with an error in a change of 13% (15% among films), against a bar of 10% and 69% for predicting no change", "least_change_taken_as_resolved": "17%"}}}, "atoms_in_the_cell": {"Hf": 18, "O": 68, "Ti": 16}, "density_g_per_cm3": 7.096, "youngs_modulus_gpa": 112.531, "mean_coordination": 6.206, "mean_bond_length_angstrom": 2.04, "formation_energy_ev_per_atom": -3.51, "bulk_modulus_gpa": 120.363, "shear_modulus_gpa": 41.859, "failures": [], "structure_from_the_learned_potential": {"cubic_cell_side_angstrom": 10.619, "positions_angstrom": {"Hf": [[7.854, 2.232, 7.503], [1.76, 1.281, 9.189], [6.139, 6.388, 2.758], [7.23, 7.504, 10.084], [3.325, 4.272, 4.812], [1.049, 2.194, 6.34], [1.385, 8.952, 4.019], [4.497, 0.792, 0.154], [0.577, 8.34, 10.241], [3.443, 1.294, 3.509], [9.676, 0.624, 4.178], [7.008, 3.799, 10.295], [7.742, 7.595, 5.944], [8.663, 10.494, 10.038], [5.662, 4.896, 7.44], [6.217, 9.694, 7.923], [4.269, 7.689, 5.763], [8.164, 8.91, 2.445]], "O": [[7.935, 3.054, 1.423], [4.202, 3.494, 6.695], [6.859, 3.744, 6.12], [0.486, 6.763, 1.135], [8.041, 0.289, 1.353], [4.094, 6.598, 1.672], [4.101, 9.358, 0.483], [9.33, 3.632, 7.483], [8.502, 1.061, 5.867], [0.061, 1.318, 10.568], [10.078, 9.438, 8.899], [6.86, 9.595, 9.921], [8.35, 2.011, 9.678], [6.206, 3.11, 8.515], [2.434, 7.412, 9.856], [9.593, 6.713, 9.627], [1.921, 2.432, 2.467], [2.549, 1.047, 0.55], [3.715, 2.222, 9.372], [5.122, 0.741, 2.155], [9.004, 6.067, 6.484], [10.166, 4.902, 3.979], [7.909, 6.09, 1.025], [2.567, 2.287, 5.015], [9.2, 4.28, 10.033], [2.709, 8.792, 5.454], [0.574, 7.245, 4.903], [7.643, 7.435, 3.853], [1.131, 0.335, 3.463], [7.243, 4.781, 3.273], [1.627, 3.274, 8.211], [7.409, 8.018, 8.066], [9.221, 8.903, 6.169], [0.803, 9.65, 1.065], [5.199, 7.3, 9.851], [3.194, 9.916, 3.027], [0.352, 0.117, 5.733], [3.316, 5.945, 6.209], [1.432, 4.329, 5.916], [6.045, 1.066, 6.958], [6.035, 6.522, 6.347], [10.488, 2.484, 4.691], [2.728, 1.133, 7.29], [9.914, 9.292, 3.402], [4.705, 0.034, 8.9], [2.289, 7.742, 2.671], [2.582, 5.018, 0.422], [8.109, 0.163, 8.055], [7.614, 10.387, 3.713], [6.962, 2.085, 3.837], [5.552, 4.852, 0.538], [10.52, 4.141, 1.432], [4.793, 0.505, 4.811], [4.957, 7.927, 3.779], [7.197, 5.451, 8.853], [6.394, 9.242, 5.891], [8.954, 8.647, 0.521], [0.116, 1.22, 7.926], [4.446, 8.507, 7.652], [3.931, 5.192, 8.643], [2.042, 9.819, 9.217], [10.038, 1.808, 2.336], [4.566, 3.024, 3.684], [4.995, 5.341, 4.223], [0.608, 5.755, 7.834], [6.01, 2.092, 0.368], [2.056, 4.856, 3.288], [6.43, 8.086, 1.566]], "Ti": [[2.156, 6.002, 1.849], [4.181, 5.802, 10.441], [0.466, 3.433, 3.136], [2.221, 4.895, 7.667], [0.036, 5.712, 5.462], [4.345, 1.846, 7.697], [9.627, 5.725, 0.62], [1.024, 0.764, 1.631], [4.034, 8.532, 2.247], [6.287, 3.783, 4.324], [9.384, 5.301, 8.188], [6.832, 1.5, 2.033], [3.583, 8.738, 9.359], [9.777, 10.256, 7.153], [6.485, 0.413, 5.102], [9.536, 2.713, 0.588]]}}, "structure_relaxed_by_dft": {"cubic_cell_side_angstrom": 10.584, "positions_angstrom": {"Hf": [[7.842, 2.231, 7.475], [1.742, 1.246, 9.157], [6.129, 6.355, 2.713], [7.213, 7.485, 10.038], [3.324, 4.266, 4.811], [1.034, 2.197, 6.323], [1.38, 8.941, 4.014], [4.484, 0.786, 0.147], [0.576, 8.295, 10.208], [3.443, 1.301, 3.5], [9.628, 0.627, 4.161], [6.99, 3.791, 10.267], [7.717, 7.57, 5.906], [8.649, 10.463, 10.0], [5.646, 4.883, 7.427], [6.206, 9.674, 7.894], [4.274, 7.682, 5.736], [8.145, 8.884, 2.43]], "O": [[7.916, 3.038, 1.425], [4.195, 3.474, 6.667], [6.843, 3.731, 6.108], [0.481, 6.738, 1.144], [8.021, 0.279, 1.346], [4.08, 6.585, 1.665], [4.081, 9.328, 0.476], [9.312, 3.632, 7.451], [8.444, 1.08, 5.831], [0.038, 1.259, 10.538], [10.051, 9.39, 8.863], [6.829, 9.574, 9.889], [8.321, 2.016, 9.647], [6.19, 3.107, 8.491], [2.431, 7.364, 9.831], [9.551, 6.692, 9.616], [1.917, 2.413, 2.444], [2.529, 1.014, 0.534], [3.694, 2.206, 9.344], [5.098, 0.735, 2.145], [8.989, 6.064, 6.464], [10.14, 4.91, 3.923], [7.867, 6.058, 1.018], [2.539, 2.306, 4.985], [9.165, 4.266, 10.002], [2.705, 8.779, 5.449], [0.582, 7.225, 4.903], [7.615, 7.395, 3.826], [1.09, 0.346, 3.469], [7.243, 4.753, 3.247], [1.62, 3.26, 8.19], [7.394, 7.996, 8.026], [9.171, 8.911, 6.098], [0.822, 9.581, 1.08], [5.18, 7.266, 9.804], [3.147, 9.902, 2.996], [0.348, 0.142, 5.722], [3.322, 5.931, 6.19], [1.425, 4.332, 5.913], [6.037, 1.064, 6.937], [6.02, 6.498, 6.321], [10.434, 2.487, 4.675], [2.707, 1.124, 7.254], [9.88, 9.25, 3.393], [4.681, 0.035, 8.858], [2.29, 7.708, 2.687], [2.572, 4.99, 0.438], [8.094, 0.162, 8.03], [7.585, 10.354, 3.695], [6.926, 2.072, 3.821], [5.54, 4.842, 0.571], [10.5, 4.108, 1.4], [4.763, 0.525, 4.826], [4.947, 7.921, 3.752], [7.185, 5.441, 8.825], [6.355, 9.202, 5.856], [8.933, 8.617, 0.501], [0.083, 1.226, 7.912], [4.444, 8.475, 7.623], [3.918, 5.159, 8.623], [2.029, 9.761, 9.175], [10.0, 1.793, 2.327], [4.558, 3.027, 3.664], [4.99, 5.338, 4.185], [0.598, 5.747, 7.854], [5.992, 2.091, 0.365], [2.053, 4.827, 3.287], [6.413, 8.069, 1.543]], "Ti": [[2.14, 5.984, 1.868], [4.162, 5.775, 10.427], [0.464, 3.415, 3.126], [2.209, 4.886, 7.665], [0.03, 5.69, 5.435], [4.326, 1.827, 7.672], [9.596, 5.695, 0.646], [1.028, 0.736, 1.634], [4.026, 8.508, 2.237], [6.276, 3.784, 4.31], [9.346, 5.294, 8.178], [6.812, 1.493, 2.028], [3.586, 8.683, 9.322], [9.758, 10.212, 7.136], [6.468, 0.422, 5.087], [9.5, 2.683, 0.58]]}}, "run_times": ["melt and quench on the learned potential PET-MAD-S 1.6 (with VASP's single points, to correct its pressure), 6 runs (99 to 102 atoms): 5,381 to 8,216 s each on 4 vCPUs (AMD EPYC, Intel Xeon).", "r²SCAN+rVV10 relaxation in VASP, 6 runs (99 to 102 atoms): 677 to 2,479 s each on 16 vCPUs (AMD EPYC, Intel Xeon).", "r²SCAN response to a field in VASP, 4 runs (99 to 102 atoms): 1,191 to 2,645 s each on 16 vCPUs (AMD EPYC, Intel Xeon).", "r²SCAN+rVV10 force constants in VASP, 4 runs (99 to 102 atoms): 736 to 1,477 s each on 16 vCPUs (AMD EPYC, Intel Xeon).", "r²SCAN+rVV10 elastic constants in VASP, 5 runs (99 to 102 atoms): 1,057 to 3,482 s each on 16 vCPUs (AMD EPYC, Intel Xeon).", "HSE06 levels in VASP, 4 runs (99 to 102 atoms): 212 to 392 s each on 16 vCPUs (AMD EPYC, Intel Xeon).", "r²SCAN optical spectrum in VASP, 4 runs (99 to 102 atoms): 498 to 1,059 s each on 16 vCPUs (AMD EPYC, Intel Xeon).", "r²SCAN+rVV10 elastic constants in VASP, with no result: 1,306 s on 16 vCPUs (AMD EPYC)."]}